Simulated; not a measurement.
{"series": "Core levels after adsorption of the radicals CH3, NH2, OH and F on amorphous SiO₂ with 4.1 OH per nm²", "what_changes": "the element", "about": "These values are gathered from the members' own records, and the series may have further members that aren't given here. A pair of members is compared in the methods that have both. The methods disagree on it if two put it in opposite orders, each by more than any stated margin, and it's otherwise too close to tell if one is within that margin. Signs are counted likewise. A percentage is null where the mean size is within the margin. Agreement between methods doesn't show that they're right.", "quantities": [{"quantity": "shift from the substrate's own line, of a surface atom that the species has changed, in eV", "methods_and_checks": ["Plane-wave PAW DFT in VASP 6.6.1, as the difference of total energies with and without a core hole, corrected on a surface for the hole's periodic images. Each functional takes the same structure, which r²SCAN+rVV10 in our DFT code relaxed, mostly from a learned potential's proposal. Each element's binding energies are tied to one measured line, so the functionals' agreement on their size shows little, and it's their changes between members that test them. The runs have a frozen core, and on our test molecules r²SCAN's 2p shifts of Al, Si, P and S were on average 6 to 7% larger than all-electron PySCF's, by up to 0.6 eV, and some metals' were off by as large a share or more. A small shift whose initial- and final-state parts nearly cancel can be off by a larger one. A member with unlike atoms of an element gives the sort that its note names. Unless the quantity names an element, that atom can be of another element from one member to the next, as the one that binds comes first. Outside metals each face has its own zero, its vacuum level, so a change of binding energy between faces includes that of their potentials, and spectra wouldn't show it as it stands. Members can differ in their site and coverage, and their own records have the known errors."], "members": [{"member": "OH", "note": "2p3/2 of surface Si bonded to 3 O, and to O of the species; its sort is unchecked against measurements", "r²SCAN": -0.58, "HSE06": -0.57, "PBEsol": -0.57}, {"member": "F", "note": "2p3/2 of surface Si bonded to 3 O, and to F of the species; its sort is unchecked against measurements", "r²SCAN": 0.7, "HSE06": 0.71, "PBEsol": 0.71}], "agreement": {"margin": 0.1, "all methods": {"on_each_member's_sign": {"agree": 2, "disagree": 0}, "on_each_pair's_order": {"agree": 1, "disagree": 0}}, "HSE06 against r²SCAN": {"on_each_member's_sign": {"agree": 2, "disagree": 0}, "on_each_pair's_order": {"agree": 1, "disagree": 0}, "mean_difference": 0.01, "mean_absolute_difference_as_percent_of_the_mean_size": 1.6, "mean_absolute_difference_in_changes_between_members_as_percent_of_their_mean_size": 0.0}, "PBEsol against r²SCAN": {"on_each_member's_sign": {"agree": 2, "disagree": 0}, "on_each_pair's_order": {"agree": 1, "disagree": 0}, "mean_difference": 0.01, "mean_absolute_difference_as_percent_of_the_mean_size": 1.6, "mean_absolute_difference_in_changes_between_members_as_percent_of_their_mean_size": 0.0}}}]}